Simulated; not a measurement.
{"formula": "Bi2Se3", "space_group": "R-3m", "property": "point defect", "of": {"defect": "interstitial Bi"}, "method": {"name": "HSE06 supercell at one k-point, with the atoms relaxed from where r²SCAN+rVV10 left them after a search in PBEsol, and corrected for its size, with r²SCAN+rVV10's changes of energy in a larger supercell of 95 atoms", "program": "VASP 6.6.1, with our DFT code for the band gap and the permittivities, and pydefect 0.10.1 for the correction", "known_error": "This sort of defect wasn't checked systematically, but donors' levels deeper than 0.1 eV were 0.3 eV from measured ones on average, and anion vacancies' 0.5 eV; those tests had no larger supercell and no relaxation in the hybrid."}, "notes": ["Charges from +3 to +1 were calculated, in a supercell of 50 atoms whose images lie 11.0 Å apart. There, at one mean-value k-point, away from Γ, VASP relaxed 16 defect structures with PBEsol, and then, with r²SCAN+rVV10, the best at each charge that the defect held. A relaxation stops, often at its first step in the second functional, once it is predicted to gain under 4 meV more in the first or 8 meV in the second, and that gain is counted. One that runs out of steps may have up to 50 meV left. The size correction (after Kumagai and Oba) uses a static permittivity of 14 to 81 by axis.", "Only its likeliest places were calculated, so a lower one may have been missed. Only the nearest neighbours are listed, so longer bonds may be left out.", "A shallow level's depth isn't the hybrid's own, since the model takes its mass and permittivity from the study in r²SCAN.", "The remaining notes are on the crystal's structure and ground state.", "Without spin–orbit coupling, the gap in r²SCAN+rVV10 of a compound of Pb, Bi or Po can be far wider than the real one, as it is in PbTe and Bi₂Te₃.", "With spin–orbit coupling a gap in r²SCAN+rVV10 is usually too narrow, so it needn't be nearer the real one than the gap without."], "caution": "Some of these results are doubtful; see the notes after them.", "values": {"host_band_gap_eV": 0.79, "stable_charges": [3, 2, 1, 0], "further_charges_may_be_stable": true, "transition_levels": [{"charges": "+3/+2", "above_valence_band_eV": 0.78, "below_conduction_band_eV": 0.01, "kind": "shallow donor"}, {"charges": "+2/+1", "above_valence_band_eV": 0.79, "below_conduction_band_eV": 0.0, "kind": "shallow donor"}, {"charges": "+1/0", "above_valence_band_eV": 0.79, "below_conduction_band_eV": 0.0, "kind": "shallow donor"}]}, "structure": {"cell": {"a": 4.144, "c": 29.345}, "sites": [["Bi", "6c", 0, 0, 0.3992], ["Se", "3a", 0, 0, 0], ["Se", "6c", 0, 0, 0.2145]], "relaxed_in": "r²SCAN+rVV10", "starting_structure": "a measured one from the Crystallography Open Database"}, "ground_state": {"method": "r²SCAN+rVV10", "program": "our DFT code", "energy_above_hull_meV_per_atom": 0, "magnetic_order": "none"}, "notes_on_the_results": {"notes": ["VASP then relaxed the perfect cell and three of the defect's structures in HSE06, on the same lattice but without dispersion forces. The perfect cell's atoms moved by up to 0.04 Å, which gained 0.06 eV, and the defect's structures were given the same moves beforehand. The valence-band top is the perfect cell's highest level, moved by r²SCAN's step from its k-point to the true top. The gap of 0.79 eV is HSE06's by our DFT code on r²SCAN's structure, less the 0.03 eV by which relaxing narrowed it at the cell's k-point. Spin–orbit coupling is left out, and may narrow that gap by up to about 1 eV.", "With r²SCAN+rVV10, VASP also relaxed the states that are stable or nearly so in a larger supercell, of 95 atoms whose images lie 14.3 Å apart, and corrected them likewise. That changed their energies by +0.14 eV at +3. HSE06 wasn't run in that cell, and its energies at those charges are given the same changes.", "As the Fermi level rises through the gap, the defect's charge goes from +3 to +2, then +1, then 0. (+3/+2) is shallow: no deeper state of its electron was found, and a hydrogen-like model with a calculated band mass of 0.17 free-electron masses binds it by roughly 0.01 eV. (+2/+1) is shallow: no deeper state of its electron was found, and a hydrogen-like model with a calculated band mass of 0.17 free-electron masses binds it by under 0.01 eV. (+1/0) is shallow: no supercell had that charge, and a hydrogen-like model with a calculated band mass of 0.17 free-electron masses binds it by under 0.01 eV. No negative state was found to be stable in the gap.", "Counting from the valence-band top, the study from r²SCAN+rVV10's energies, in HSE06's gap of 0.82 eV on r²SCAN's structure, has (+3/+2) shallow, about 0.01 eV from the conduction-band bottom by a hydrogen-like model; (+2/+1) shallow, under 0.01 eV from the conduction-band bottom by a hydrogen-like model; (+1/0) shallow, under 0.01 eV from the conduction-band bottom by a hydrogen-like model.", "At a charge of +3, it has 6 Se at 2.86 Å and 2 Bi at 3.46 Å.", "In HSE06 some of the charge is in a band at a charge of +2, so that state is left out.", "The defect's own relaxation in HSE06 gained 0.02 eV at +3 and 0.02 eV at +1.", "No run was made at a charge of 0, so a deeper state there isn't ruled out. No run was made at a negative charge, since the search stops where PBEsol shows no level of the defect's own for more electrons, so such a state isn't ruled out.", "These further numbers aren't settled. A state at a charge of +2 isn't counted, since some of the charge is in a band. If it is counted, then by HSE06's own states, at +3, +2 and +1, (+3/+2) lies 0.22 eV inside the conduction band. The energy of so spread an electron depends on the cell. At its one k-point, the perfect crystal's lowest empty level lies 0.61 eV above the conduction-band bottom, and the electron gains up to 0.09 eV by exchange with itself."]}, "run_times": {"this_property": ["Our DFT code, r²SCAN single point, 2 runs (5 atoms): 5 s (100 k-points) and 8 s (338 k-points) on 4 vCPUs (AMD EPYC).", "Our DFT code, r²SCAN single point with band energies, 3 runs (5 atoms): from 4 s (121 k-points, bands at 4 k-points) to 13 s (200 k-points, bands at 104 k-points) on 4 vCPUs (AMD EPYC), summing to 25 s.", "Our DFT code, HSE06 single point with band energies (5 atoms, 121 k-points, bands at 4 k-points): 66 s on 16 vCPUs (AMD EPYC).", "Our DFT code, r²SCAN DFPT Γ-point phonons, permittivity and Born charges with their ground state (5 atoms, 338 k-points, further k-points of its own for the field's response): 59 s on 16 vCPUs (AMD EPYC).", "pydefect, finite-size charge corrections, 23 runs: 2 to 4 s each on 4 vCPUs, summing to 56 s.", "Its runs, timed or not, include those on the perfect crystal, and the semilocal search for the defect's structures."]}}